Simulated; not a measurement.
{"formula": "PuTc4As2", "space_group": "Cmmm", "property": "plasma frequency and Fermi velocity", "method": {"name": "r²SCAN", "program": "The DFT code and BoltzTraP2 26.3.1", "known_error": "In our tests on 28 metals, its plasma frequencies missed the measured ones by 13% in the median and were mostly too high, most of all in the magnets Fe and FeSn, at 1.7 and 2.6 times the measured."}, "notes": ["BoltzTraP2 interpolated the bands from 5282 irreducible k-points. The sums over the Fermi surface are at 300 K, without spin–orbit coupling, averaged over magnetic domains. The plasma frequency is Drude's, unscreened. All electrons are taken to have one mean free path λ, which isn't calculated. Correlations that make electrons heavier are left out.", "In reality an actinide's 5f bands are much changed by spin–orbit coupling and by correlation, which are left out, so these figures are only a rough guide wherever those bands reach the Fermi level.", "These are the figures of the magnetic order that is given, and can change much with that order.", "The remaining notes are on the crystal's structure and ground state.", "A partly filled 5f shell has several states in r²SCAN, and a calculation can end in one that is up to 0.1 eV per atom above the lowest, with another gap and another ranking of the magnetic orders. In our tests, r²SCAN's volumes for metals with moments on plutonium ran from 6% too small to 10% too large.", "The ground state's moments on plutonium are the spins alone, without the orbital moments that spin–orbit coupling brings. The real moments on plutonium, and their order, may be quite different, and in many such metals they vanish.", "DFT can miss strong correlation in the 5f bands of plutonium, so the real states at the Fermi level may be quite different.", "r²SCAN can give a metal moments that are too large, or that the real one lacks, and can choose the wrong order."], "caution": "Some of these results are doubtful; see the notes after them.", "structure": {"cell": {"a": 4.119, "b": 14.286, "c": 4.044}, "sites": [["Pu", "2a", 0, 0, 0], ["Tc", "4i", 0, 0.3022, 0], ["Tc", "4j", 0, 0.1894, 0.5], ["As", "4j", 0, 0.4096, 0.5]], "relaxed_in": "r²SCAN", "starting_structure": "a calculated one from the Alexandria database"}, "values": {"plasma_frequency_eV": 1.31, "rms_fermi_velocity_1e5_m_per_s": 2.16, "resistivity_times_mean_free_path_1e-16_ohm_m2": 66.9, "lowest_plasma_frequency_eV": 0.75, "highest_plasma_frequency_eV": 1.55, "resistivity_times_mean_free_path_along_best_axis_1e-16_ohm_m2": 48.6, "resistivity_times_mean_free_path_along_worst_axis_1e-16_ohm_m2": 194}, "ground_state": {"method": "r²SCAN", "program": "dft", "energy_above_hull_meV_per_atom": 0, "magnetic_order": "antiferromagnetic"}, "notes_on_the_results": {"notes": ["The plasma frequency is 1.55 eV along a, 1.46 along c and 0.75 along b, with a root mean square of 1.31. On their own k-mesh, these sums have 0.24 states per eV and atom at the Fermi level.", "The resistivity times λ is 48.6 × 10⁻¹⁶ Ω m² along a, 52.4 along c and 194 along b, with a harmonic mean of 66.9.", "In this method it has few carriers, whose number rests on a slight overlap of the bands, so these figures are only rough."]}, "run_times": {"this_property": ["r²SCAN single point with band energies, with its SCF unconverged, 38 runs (14 atoms, 400 k-points, spin-polarised): from 4.2 min to 13 min (both of those: bands at 480 k-points) on 16 vCPUs, summing to 5.8 h.", "r²SCAN single point with band energies, 38 runs (14 atoms, 400 k-points, spin-polarised): from 2.6 min (bands at 345 k-points) to 10 min (bands at 481 k-points) on 16 vCPUs, summing to 3.9 h.", "r²SCAN single point with band energies, 23 runs (14 atoms, 400 k-points, spin-polarised): from 9.1 min (bands at 480 k-points) to 16 min (bands at 453 k-points) on 32 vCPUs (Intel Xeon), summing to 4.3 h.", "BoltzTraP2, band interpolation and Boltzmann transport, 4 runs (14 atoms, 20 bands): from 5 s (93 irreducible k-points) to 18 s (1,813 irreducible k-points) on 4 vCPUs (AMD EPYC), summing to 35 s.", "BoltzTraP2, band interpolation and Boltzmann transport (14 atoms, 20 bands, 5,282 irreducible k-points): 60 s on 32 vCPUs (AMD EPYC).", "Together these used 294 vCPU-hours."]}}